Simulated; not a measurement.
{"formula": "Ca5Pd2", "space_group": "C2/c", "property": "electric field gradients and quadrupole couplings", "method": {"name": "r²SCAN", "program": "our DFT code", "known_error": "In our tests on 74 crystals, 83 quadrupole couplings of various elements lay typically 10% from the measured ones, and within 25% four times in five, though small ones can be far off."}, "notes": ["The gradients are for atoms at rest. Vzz is the tensor's principal value of largest size. A coupling is the size of eQVzz/h, for the isotope's tabulated quadrupole moment Q (Stone, IAEA, INDC(NDS)-0833, 2021). A site's number counts its element's sites in the structure's order.", "The gradient at Pd is what is left of large parts that cancel. In our repeats of gradients over 0.3 × 10²¹ V/m² that passed our other checks, our DFT code's and VASP's sizes differed by over a quarter at 3 of 36 sites of Pd and 12 of 55 of Pt."], "caution": "Some of these results are doubtful; see the notes after them.", "structure": {"cell": {"a": 16.54, "b": 6.696, "c": 7.668, "beta": 97.27}, "sites": [["Ca", "4e", 0, 0.0743, 0.25], ["Ca", "8f", 0.091, 0.3943, 0.9169], ["Ca", "8f", 0.2163, 0.079, 0.3201], ["Pd", "8f", 0.1109, 0.2099, 0.5818]], "relaxed_in": "r²SCAN", "starting_structure": "a calculated one from the Materials Project"}, "values": {"sites": {"Ca1": {"Vzz_1e21_V_per_m2": -1.41, "asymmetry": 0.05, "Vzz_axis": "at 69° to its shortest bond (to Pd)", "isotope": "43Ca", "quadrupole_coupling_size_MHz": 1.39, "highest_NQR_line_MHz": 0.297}, "Ca2": {"Vzz_1e21_V_per_m2": -2.42, "asymmetry": 0.4, "Vzz_axis": "at 16° to its shortest bond (to Pd)", "isotope": "43Ca", "quadrupole_coupling_size_MHz": 2.39, "highest_NQR_line_MHz": 0.504}, "Ca3": {"Vzz_1e21_V_per_m2": 2.12, "asymmetry": 0.62, "Vzz_axis": "at 81° to its shortest bond (to Pd)", "isotope": "43Ca", "quadrupole_coupling_size_MHz": 2.09, "highest_NQR_line_MHz": 0.431}, "Pd": {"Vzz_1e21_V_per_m2": 3.65, "asymmetry": 0.53, "isotope": "105Pd", "quadrupole_coupling_size_MHz": 58.2, "highest_NQR_line_MHz": 16.6}}}, "ground_state": {"method": "r²SCAN", "program": "our DFT code", "energy_above_hull_meV_per_atom": 0, "magnetic_order": "none"}, "notes_on_the_results": {"notes": ["At Pd, a coarser mesh of k-points may change the gradient by up to a quarter, or by 0.04 × 10²¹ V/m² where it is small."]}, "run_times": {"this_property": ["Our DFT code, r²SCAN single point with electric field gradients, 2 runs (14 atoms): 12 s (240 k-points) and 23 s (480 k-points) on 16 vCPUs (AMD EPYC)."]}}